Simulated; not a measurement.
{"formula": "Co3Ir2Pt2", "space_group": "C2/m", "property": "plasma frequency and Fermi velocity", "method": {"name": "r²SCAN", "program": "The DFT code and BoltzTraP2 26.3.1", "known_error": "In our tests on 28 metals, its plasma frequencies missed the measured ones by 13% in the median and were mostly too high, most of all in the magnets Fe and FeSn, at 1.7 and 2.6 times the measured."}, "notes": ["BoltzTraP2 interpolated the bands from 4888 irreducible k-points. The sums over the Fermi surface are at 300 K, without spin–orbit coupling. The plasma frequency is Drude's, unscreened. All electrons are taken to have one mean free path λ, which isn't calculated. Correlations that make electrons heavier are left out.", "These are the figures of the magnetic order that is given, and can change much with that order.", "The remaining notes are on the crystal's structure and ground state.", "r²SCAN puts the magnetic metals Cr, Fe and Co too low in energy beside many of their compounds, so one that has been made can seem unstable, most of all where that element is among its competing phases.", "r²SCAN can give a metal moments that are too large, or that the real one lacks, and can choose the wrong order."], "structure": {"cell": {"a": 8.374, "b": 3.811, "c": 5.911, "beta": 97.99}, "sites": [["Co", "2a", 0, 0, 0], ["Co", "4i", 0.4295, 0, 0.2945], ["Ir", "4i", 0.1387, 0, 0.4289], ["Pt", "4i", 0.2906, 0, 0.8617]], "relaxed_in": "r²SCAN", "starting_structure": "a calculated one from the Alexandria database"}, "values": {"plasma_frequency_eV": 4.0, "rms_fermi_velocity_1e5_m_per_s": 3.11, "resistivity_times_mean_free_path_1e-16_ohm_m2": 10.8, "lowest_plasma_frequency_eV": 3.88, "highest_plasma_frequency_eV": 4.22, "resistivity_times_mean_free_path_along_best_axis_1e-16_ohm_m2": 10.0, "resistivity_times_mean_free_path_along_worst_axis_1e-16_ohm_m2": 11.7, "spin_polarisation_of_current_percent": -23}, "ground_state": {"method": "r²SCAN", "program": "dft", "energy_above_hull_meV_per_atom": 77, "magnetic_order": "ferromagnetic"}, "notes_on_the_results": {"notes": ["The plasma frequency is 4.22 eV at 8° from c and 3.88 across that direction, with a root mean square of 4.00.", "The resistivity times λ is 10.0 × 10⁻¹⁶ Ω m² at 23° from c, 10.9 along b and 11.7 at 7° from [101], with a harmonic mean of 10.8.", "The mean plasma frequency is 2.47 eV for the majority spin and 3.14 eV for the minority spin, which add in squares. In these sums the two spins have 0.29 and 0.55 states per eV and atom, with root-mean-square velocities of 3.27 and 3.03 × 10⁵ m/s. With one relaxation time, the current's spin polarisation is 23%, in favour of the minority spin."]}, "run_times": {"this_property": ["r²SCAN single point with band energies, 20 runs (7 atoms, 1,120 k-points, spin-polarised): from 32 s (bands at 489 k-points) to 1.7 min (bands at 488 k-points) on 16 vCPUs (Intel Xeon), summing to 19 min.", "BoltzTraP2, band interpolation and Boltzmann transport, 3 runs (7 atoms): from 6 s (15 bands, 218 irreducible k-points) to 18 s (16 bands, 1,640 irreducible k-points) on 4 vCPUs (Intel Xeon), summing to 34 s.", "BoltzTraP2, band interpolation and Boltzmann transport (7 atoms, 16 bands, 4,888 irreducible k-points): 60 s on 32 vCPUs (AMD EPYC).", "Together these used 5.6 vCPU-hours."]}}